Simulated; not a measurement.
{"formula": "Hf2Ta4Al3C3", "space_group": "C2/c", "property": "Bader charges", "method": {"name": "r²SCAN, with Bader's analysis of the density", "program": "our DFT code", "known_error": "In our tests on over 100 crystals, our DFT code's and VASP's mean charges of an element differed by 0.01 e in the median, and by about 0.3 e at most, in perchlorates, where our DFT code's match a calculation with all the electrons."}, "notes": ["A Bader charge is not an oxidation state: in a salt it's usually smaller, and in an alloy it also counts how the atoms share the space.", "Our own script averages the atoms' charges, and gives any maximum of the density on a bond between two like atoms of a non-metal or metalloid to those atoms.", "Electrons between the atoms, as in an electride, count as an atom's unless the density has a maximum there.", "The values leave out spin–orbit coupling."], "values": {"mean_charges_e": {"Hf": 1.56, "Ta": 1.05, "Al": -0.39, "C": -2.04}, "mean_basin_volumes_Å3": {"Hf": 13.8, "Ta": 15.2, "Al": 18.5, "C": 11.6}}, "structure": {"cell": {"a": 9.406, "b": 5.427, "c": 14.36, "beta": 102.7}, "sites": [["Hf", "8f", 0.0485, 0.082, 0.9013], ["Ta", "8f", 0.1119, 0.4126, 0.0854], ["Ta", "8f", 0.2234, 0.4184, 0.4147], ["Al", "4e", 0, 0.533, 0.25], ["Al", "8f", 0.1919, 0.1076, 0.251], ["C", "4c", 0.25, 0.25, 0], ["C", "8f", 0.0837, 0.251, 0.5]], "relaxed_in": "r²SCAN", "starting_structure": "a calculated one from the Open Quantum Materials Database"}, "ground_state": {"method": "r²SCAN", "program": "our DFT code", "energy_above_hull_meV_per_atom": 5, "magnetic_order": "none"}, "run_times": {"this_property": ["Our DFT code, r²SCAN single point with Bader charges (24 atoms, 243 k-points): 40 s on 16 vCPUs (Intel Xeon)."]}}